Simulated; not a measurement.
{"formula": "ZnAl3", "space_group": "R-3m", "property": "orbital make-up of the electronic states", "method": {"name": "r²SCAN, with Löwdin's projections of the states", "program": "our DFT code", "known_error": "In our tests on 61 crystals, our DFT code and VASP agreed within 0.05 eV on a centre and 1 point on a share nine times in ten, but another choice of orbitals often changes a share by 10 to 60% of itself, and typically moves a centre by 0.1 eV, or by 0.3 for an early metal's d and 0.7 for a metal's p."}, "notes": ["Our DFT code projects the states on free atoms' orbitals, made orthogonal by Löwdin's method, and our own script averages over energy, so counts and shares are approximate.", "A shell's centre is the mean energy of the middle 80% of its filled states, over all its element's atoms, and its marks are the means around their 10% and 90% points. Its count includes its share of the bonds, so a formally empty shell has one too.", "In our tests against measurement (in arXiv:1505.05245 and arXiv:2007.11150), r²SCAN put the d states of Zn and Cd 1.6 to 3.2 eV too high.", "Energies are from the Fermi level, and states are counted down to −17 eV. A shell may have gaps between its marks, so its centre is a mean and needn't be a level. Weight in a distant band can pull a mark far out, and the centre too.", "Densities of states are of both spins, and are converged to about 5%, except beside narrow peaks and in dips. Those at the Fermi level are averaged over about 0.1 eV, so beside a steep edge they take in its tail."], "caution": "Some of these results are doubtful; see the notes after them.", "values": {"filled_shells": {"Zn 3d": {"electrons_per_atom": 9.9, "centre_eV": -7.92, "lower_mark_eV": -8.4, "upper_mark_eV": -7.4}, "Al 3p": {"electrons_per_atom": 2.3, "centre_eV": -4.52, "lower_mark_eV": -9.1, "upper_mark_eV": -0.9}}, "states_at_the_fermi_level_per_eV_per_atom": 0.34, "mean_states_per_eV_per_atom_in_ranges_from_the_fermi_level": {"−1.5 to 0 eV": 0.33, "−0.3 to 0 eV": 0.37, "0 to 0.3 eV": 0.32, "0 to 1.5 eV": 0.35}, "shares_at_the_fermi_level_percent": {"Al 3p": 57, "Zn 3d": 1, "the rest": 42}, "states_at_the_fermi_level_per_eV_per_atom_of_its_element": {"Zn 3d": 0.012, "Al 3p": 0.26}}, "structure": {"cell": {"a": 2.808, "c": 27.419}, "sites": [["Zn", "3a", 0, 0, 0], ["Al", "3b", 0, 0, 0.5], ["Al", "6c", 0, 0, 0.2515]], "relaxed_in": "r²SCAN", "starting_structure": "a calculated one from the Alexandria database"}, "ground_state": {"method": "r²SCAN", "program": "our DFT code", "energy_above_hull_meV_per_atom": 19, "magnetic_order": "none"}, "notes_on_the_results": {"notes": ["Within 1.5 eV of the Fermi level the density of states, per eV and atom and averaged over about 0.1 eV, is highest (0.38) at +1.00 eV. Within 1.5 eV of the Fermi level it is lowest (0.29) at −1.35 eV.", "The rest of the states lies in shells that aren't named, such as most elements' outer s, or in no orbital, as between the atoms. At the Fermi level it is so large that the named shells are a poor description. Most metals' empty p shells aren't projected on, so their neighbours' counts and shares take in part of that weight."]}, "run_times": {"this_property": ["Our DFT code, r²SCAN single point with density of states (4 atoms, 15×15×15 k-mesh, 27×27×27 k-mesh for the density of states): 13 s on 16 vCPUs (AMD EPYC)."]}}